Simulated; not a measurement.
{"formula": "SrSc2F8", "space_group": "C2/m", "property": "point defect", "of": {"defect": "Tm on Sr's site"}, "method": {"name": "r²SCAN supercell at one k-point, searched from several starting structures in PBEsol, relaxed in VASP, given its energies by single points in our DFT code, corrected for its size, and set against HSE06's band edges, with the 4f electrons of Tm held in the core, as many as Tm³⁺ has", "program": "VASP 6.6.1 for the supercells' structures, with our DFT code for their energies, our DFT code for the band edges and the permittivity, and pydefect 0.10.1 for the correction", "known_error": "This sort of defect wasn't checked systematically, but donors' levels deeper than 0.1 eV were 0.4 eV from measured ones on average, and anion vacancies' 0.6 eV; any level at which the 4f shell of Tm gains or loses an electron is missing, and so is any charge that needs one; formation energies were 0.5 eV off for Schottky and Frenkel pairs, nearly all in halides, and a like calculation of neutral oxygen vacancies was 0.8 eV off. All those tests but the oxygen vacancies' had VASP's energies for the supercells, and not our DFT code's. The cells weren't relaxed again in our DFT code, which would usually change the energies only slightly. A capture's relaxation and emission peak are more sensitive to that."}, "notes": ["Charges from +1 to −1 were calculated, in a supercell of 66 atoms whose images lie 9.5 Å apart. There, at one mean-value k-point, away from Γ, VASP relaxed twelve defect structures with PBEsol, and then, with r²SCAN, the best at each charge that the defect held. A relaxation stops, often at its first step in the second functional, once it is predicted to gain under 4 meV more in the first or 8 meV in the second, and that gain is counted. One that runs out of steps may have up to 50 meV left. The size correction (after Kumagai and Oba) uses a static permittivity of 10.9 to 13.7 by axis.", "The 4f electrons of Tm are held in the core, so any band edge, level or trapping that they would bring is left out.", "The remaining notes are on the crystal's structure and ground state.", "The gap of a halide in r²SCAN is typically 25 to 35% too narrow, by our tests."], "caution": "Some of these results are doubtful; see the notes after them.", "values": {"host_band_gap_eV": 8.1, "stable_charges": [1, 0], "further_charges_may_be_stable": true, "transition_levels": [{"charges": "+1/0", "above_valence_band_eV": 7.25, "below_conduction_band_eV": 0.86}], "formation_energy_with_fermi_level_at_valence_band_top_eV": {"+1": -5.65, "0": 1.6}, "formation_energy_with_fermi_level_in_mid_gap_eV": -1.6, "growth_for_these_energies": {"favours_the_defect": "most", "chemical_potentials_from_elements_at_0_K_eV": {"Tm": -1.27, "Sr": -1.51}, "in_equilibrium_with": ["the phases into which the crystal would decompose, in its place", "elemental Sc", "solid ScF₃ from the Materials Project", "solid Sr₂ScF₇ from the Materials Project", "solid Sr₄Tm₃F₁₇ (structure by analogy)"]}, "unpaired_electrons_outside_4f_shells": {"+1": 0, "0": 1}, "capture_of_a_carrier": {"charge_before": 0, "captures": "hole", "zero_phonon_line_eV": 7.25, "relaxation_energy_eV": 0.52, "mean_phonon_energy_meV": null, "huang_rhys_factor": null, "classical_barrier_to_nonradiative_capture_eV": null, "emission_peak_if_radiative_eV": 6.73, "emission_width_at_300_K_eV": 0.39}}, "structure": {"cell": {"a": 6.547, "b": 9.784, "c": 4.026, "beta": 100.07}, "sites": [["Sr", "2a", 0, 0, 0], ["Sc", "4h", 0, 0.3237, 0.5], ["F", "4g", 0, 0.2593, 0], ["F", "4i", 0.3928, 0, 0.2216], ["F", "8j", 0.1894, 0.1388, 0.5674]], "relaxed_in": "r²SCAN", "starting_structure": "a calculated one from the Alexandria database"}, "ground_state": {"method": "r²SCAN", "program": "our DFT code", "energy_above_hull_meV_per_atom": 13, "magnetic_order": "none"}, "notes_on_the_results": {"notes": ["Aligned by the mean electrostatic potential, HSE06's valence-band top lies 1.06 eV below r²SCAN's, and its conduction-band bottom 0.77 eV above r²SCAN's, whose gap is 6.28 eV with the supercell's settings. Unless it is said below, a deep level stays put while those edges move, so its depth changes by that edge's shift.", "The formation energies and levels are from single points in our DFT code with r²SCAN, at the same k-point, on the structures that VASP relaxed: the perfect cell's and the defect's at charges of +1, 0 and −1. The elements' energies are our DFT code's too, as the chemical potentials are. The structures, the spins, the orbitals that decide which states count and the relaxation that follows a capture are VASP's. So are r²SCAN's own gap and band edges above, and the energy by which the perfect crystal traps a carrier, which therefore compares only roughly with the energies here. Our DFT code holds the 4f electrons of Tm in the core too, with an f projector that was set by agreement with VASP.", "At a charge of +1, it has 8 F at 2.24 to 2.34 Å, where Sr had 12 F at 2.54 to 2.76 Å (of which 4 F are now 3.17 to 3.29 Å away), and lies 0.5 Å off the site. At a charge of 0, with one unpaired electron and 74% of the atoms' spin on six Sc, it has 8 F at 2.22 to 2.34 Å, where Sr had 12 F at 2.54 to 2.76 Å (of which 4 F are now 3.18 to 3.34 Å away), and lies 0.5 Å off the site. At a charge of −1, it has 8 F at 2.22 to 2.33 Å, where Sr had 12 F at 2.54 to 2.76 Å (of which 4 F are now 3.18 to 3.33 Å away), and lies 0.5 Å off the site.", "These energies put the crystal 13 meV per atom above its competing phases of other formulas, which is within the functional's error, so it is taken as level with them, which narrows the chemical potentials' range or fixes them.", "At a charge of 0 the defect can capture a hole from the valence-band top, which frees 7.25 eV. The atoms then move, and give 0.52 eV to phonons, so the emission peaks at 6.73 eV. Of that relaxation, 0.47 eV is the correction for the cell's size, mostly for the ions' polarisation beyond it. The motion and its forces are only those within the cell. They relax too little within the cell for the phonons' energy to be told from noise, but by a classical estimate the band is 0.39 eV wide at half its height at 300 K. As it came, that energy is 54 meV, for a Huang–Rhys factor of 9.7, which is only for information. The two states' parabolas cross 21.8 eV up, which is the classical barrier to capture without light. Any error in HSE06's gap passes into these energies. This isn't the light of a transition within Tm's own d or f shells, which wasn't calculated. With so little relaxation the barrier can't be told from noise either. The hole is taken from its band's edge, though by this method it first traps itself in this crystal, by 1.87 eV, which would lower the zero-phonon line by as much. In our tests in GaN, this method's emission peaks were 0.15 to 0.9 eV too low.", "The energy at a charge of −1 turns on whether one of its orbitals shifts with a band edge from r²SCAN to HSE06, so neither that nor its levels are settled. Whether a charge more negative than 0 is stable isn't known, since that turns on an energy that this method can't give.", "These numbers aren't settled, and are only for information. With the Fermi level at the valence-band top, the formation energy came out at 9.42 eV at a charge of −1. Counted from the valence-band top, the runs put the level (0/−1) at 7.82 eV.", "F₂ is taken as no richer than at 1000 K and 1 bar, and all else is at 0 K. With the Fermi level less than 5.65 eV above the valence-band top its energy is below zero, so it would form until it had pushed the Fermi level back.", "Only the nearest neighbours are listed, so longer bonds may be left out. HSE06 often makes so wide a gap too narrow, by a few tenths of an eV or, in the widest, by over 2 eV, so levels may lie further from one edge or both than is given, and one just inside the true gap may be missed. The edges' error also passes into the formation energies of charged states, and of those with a shallow or localised carrier."]}, "run_times": {"this_property": ["Our DFT code, r²SCAN single point (11 atoms, 80 k-points): 13 s on 4 vCPUs (Intel Xeon).", "Our DFT code, HSE06 single point with band energies (11 atoms, 45 k-points, bands at 3 k-points): 24 s on 16 vCPUs (AMD EPYC).", "Our DFT code, r²SCAN single point with band energies (11 atoms, 175 k-points, bands at 4 k-points): 20 s on 4 vCPUs (Intel Xeon).", "Our DFT code, r²SCAN DFPT Γ-point phonons, permittivity and Born charges with their ground state (11 atoms, 80 k-points, further k-points of its own for the field's response): 18 s on 16 vCPUs (AMD EPYC).", "pydefect, finite-size charge corrections, 12 runs: 2 to 3 s each on 4 vCPUs (AMD EPYC), summing to 27 s.", "Our DFT code, r²SCAN single point, 3 runs (66 atoms, 1 k-point): from 12 s to 43 s (both of those: charged cell) on 16 vCPUs (Intel Xeon), summing to 93 s.", "Our DFT code, r²SCAN single point (66 atoms, 1 k-point): 29 s on 4 vCPUs (Intel Xeon).", "Its runs, timed or not, include those on the perfect crystal, and any on an element, but not those behind its hull of competing phases."]}}